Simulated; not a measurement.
{"series": "O K edges: oxygen vacancies in amorphous In₂O₃", "what_changes": "the site", "about": "These values are gathered from the members' own records, and the series may have further members that aren't given here. A pair of members is compared in the methods that have both. The methods disagree on it if two put it in opposite orders, each by more than any stated margin, and it's otherwise too close to tell if one is within that margin. Signs are counted likewise. A percentage is null where the mean size is within the margin. Agreement between methods doesn't show that they're right.", "quantities": [{"quantity": "the edge of the most changed O within 4 Å at charge 0, in eV", "methods_and_checks": ["Plane-wave PAW DFT in VASP 6.6.1, with the potentials In_d, Ga_d_GW, Zn, O and H, at 450 eV, in a periodic amorphous cell of about 72 metal atoms, made self-consistent at the one k-point (¼, ¼, ¼). Each run begins with a rough one in PBEsol, which in a charged cell gives a BRMIX warning, as it starts from neutral atoms. Every run is a single point at a structure that r²SCAN relaxed in our DFT code, in a cell that a learned potential had quenched. A defect's structure is a minimum from a search about one site. It needn't be the lowest there, nor its charge the stable one. The cell has one defect for about 100 O, and a uniform background cancels any charge. Its O are matched to the perfect film's by the least movement, which also names any vacant site, and a distance from the defect is from the nearest of that site and its H. The O K edge is the absorption of X-rays by one O's 1s electron, in the dipole approximation, as the mean of three polarisations. The cell is made self-consistent, without spin, with a whole 1s electron or half of one taken from that O and from the cell, in the meta-GGA r²SCAN or LAK. With that density held, the empty levels are found at four special k-points. A line's energy is its level, plus the cost in total energy of the whole hole in the same functional, plus one constant for each method, which puts crystalline ZnO's highest peak at 537.6 eV, the median of seven published spectra, which span 1.1 eV. Lines are Gaussians, 1 eV wide at half height, and there are no vibrations or excitations of a second electron. Everything is for 528 to 548 eV. The edge is where the cross-section first reaches 0.25 Mb, the mean energy is weighted by it, and a peak is a maximum that stands out by 3% of the highest. An initial-state shift is the depth of r²SCAN's 1s level with no hole, less the mean in the perfect cell. For that, the levels of the half of the atoms that lie furthest from the defect are aligned with the perfect cell's. The O is the hydroxyl's, or at a vacancy the one within 4 Å whose level the vacancy changes most, up or down. It's compared with the O at the same site of the perfect film. A film's spectrum would be the mean over all its O. In, Ga and Zn count as bonded to O within 2.65, 2.35 and 2.5 Å, and to H within 2.45, 2.2 and 2.25, and H to O within 1.3. At three sites in r²SCAN with a whole hole, a 3×3×3 mesh in place of the four k-points changed the cross-section by 1% on average, and moved the edge and peaks by at most 0.1 eV, though a faint peak can come or go. No larger cell was tried, and no second code has repeated a spectrum. Six measured peaks of crystalline β-Ga₂O₃, In₂O₃ and Mg(OH)₂ were compared with our nearest ones. On the scale that we had fixed beforehand, from the highest peaks of ZnO and MgO, r²SCAN's with a whole hole were 1.0 eV off on average, or 30% of the peaks' spacing, which misses our bar of 15%. That matched different peaks of MgO, so after seeing the spectra we set the scale here on ZnO alone. On it the miss is 0.5 eV (15%) with a whole hole in either functional, which is no fresh test. Half a hole does as well on the oxides, but gives no separate first peak in the hydroxide. The heights weren't checked, and we found no measured spectrum of a film like these or of a defect."], "members": [{"r²SCAN, whole hole": 531.0, "r²SCAN, half a hole": 530.76}, {"note": "Its form is shallow in r²SCAN, and may ionise in a larger cell. Its form relaxes to another structure in HSE06."}, {"member": "cell 2, site 152, O 112 (In3)", "note": "Its form is shallow in r²SCAN, and may ionise in a larger cell.", "r²SCAN, whole hole": 530.98, "r²SCAN, half a hole": 530.73, "LAK, whole hole": 530.88}, {"member": "cell 2, site 161, O 73 (In3)", "note": "Its form is shallow in r²SCAN, and may ionise in a larger cell.", "r²SCAN, whole hole": 531.04, "r²SCAN, half a hole": 530.95, "LAK, whole hole": 530.98}, {"member": "cell 2, site 78, O 167 (In4)", "note": "Its form is shallow in r²SCAN, and may ionise in a larger cell.", "r²SCAN, whole hole": 530.64, "r²SCAN, half a hole": 530.59}, {"member": "cell 3, site 100, O 81 (In3)", "note": "Its form is shallow in r²SCAN, and may ionise in a larger cell.", "r²SCAN, whole hole": 530.33, "r²SCAN, half a hole": 530.04, "LAK, whole hole": 530.27}, {"member": "cell 3, site 165, O 98 (In3)", "note": "Its form is shallow in r²SCAN, and may ionise in a larger cell. Its form leaves a lasting rearrangement of the film. Its form relaxes to another structure in HSE06.", "r²SCAN, whole hole": 531.16, "r²SCAN, half a hole": 531.05, "LAK, whole hole": 531.11}, {"member": "cell 3, site 75, O 108 (In4)", "note": "Its form is shallow in r²SCAN, and may ionise in a larger cell. Its form leaves a lasting rearrangement of the film.", "r²SCAN, half a hole": 530.56, "LAK, whole hole": 530.8}, {"member": "cell 4, site 104, O 168 (In4)", "note": "Its form is shallow in r²SCAN, and may ionise in a larger cell.", "r²SCAN, half a hole": 531.12, "LAK, whole hole": 531.34}, {"member": "cell 5, site 125, O 155 (In4)", "note": "Its form is shallow in r²SCAN, and may ionise in a larger cell.", "r²SCAN, whole hole": 530.72, "r²SCAN, half a hole": 530.28, "LAK, whole hole": 530.62}, {"note": "Its form relaxes to another structure in HSE06."}, {"member": "cell 6, site 162, O 100 (In3)", "note": "Its form is shallow in r²SCAN, and may ionise in a larger cell. Its form relaxes to another structure in HSE06.", "r²SCAN, whole hole": 530.95, "r²SCAN, half a hole": 530.74}, {"note": "Its form is shallow in r²SCAN, and may ionise in a larger cell. Its form relaxes to another structure in HSE06.", "r²SCAN, whole hole": 531.39, "r²SCAN, half a hole": 531.0, "LAK, whole hole": 531.38}, {"note": "Its form is shallow in r²SCAN, and may ionise in a larger cell.", "r²SCAN, whole hole": 531.31, "r²SCAN, half a hole": 531.1, "LAK, whole hole": 531.24}, {"member": "cell 7, site 157, O 96 (In4)", "note": "Its form is shallow in r²SCAN, and may ionise in a larger cell. Its form leaves a lasting rearrangement of the film.", "r²SCAN, whole hole": 531.35, "r²SCAN, half a hole": 531.05, "LAK, whole hole": 531.26}, {"member": "cell 7, site 78, O 96 (In4)", "note": "Its form is shallow in r²SCAN, and may ionise in a larger cell. Its form leaves a lasting rearrangement of the film.", "r²SCAN, whole hole": 531.07, "r²SCAN, half a hole": 530.73}, {"member": "cell 7, site 91, O 103 (In4)", "note": "Its form is shallow in r²SCAN, and may ionise in a larger cell.", "r²SCAN, whole hole": 531.34, "LAK, whole hole": 531.35}]}, {"quantity": "the mean energy of the most changed O within 4 Å at charge 0, in eV", "methods_and_checks": ["Plane-wave PAW DFT in VASP 6.6.1, with the potentials In_d, Ga_d_GW, Zn, O and H, at 450 eV, in a periodic amorphous cell of about 72 metal atoms, made self-consistent at the one k-point (¼, ¼, ¼). Each run begins with a rough one in PBEsol, which in a charged cell gives a BRMIX warning, as it starts from neutral atoms. Every run is a single point at a structure that r²SCAN relaxed in our DFT code, in a cell that a learned potential had quenched. A defect's structure is a minimum from a search about one site. It needn't be the lowest there, nor its charge the stable one. The cell has one defect for about 100 O, and a uniform background cancels any charge. Its O are matched to the perfect film's by the least movement, which also names any vacant site, and a distance from the defect is from the nearest of that site and its H. The O K edge is the absorption of X-rays by one O's 1s electron, in the dipole approximation, as the mean of three polarisations. The cell is made self-consistent, without spin, with a whole 1s electron or half of one taken from that O and from the cell, in the meta-GGA r²SCAN or LAK. With that density held, the empty levels are found at four special k-points. A line's energy is its level, plus the cost in total energy of the whole hole in the same functional, plus one constant for each method, which puts crystalline ZnO's highest peak at 537.6 eV, the median of seven published spectra, which span 1.1 eV. Lines are Gaussians, 1 eV wide at half height, and there are no vibrations or excitations of a second electron. Everything is for 528 to 548 eV. The edge is where the cross-section first reaches 0.25 Mb, the mean energy is weighted by it, and a peak is a maximum that stands out by 3% of the highest. An initial-state shift is the depth of r²SCAN's 1s level with no hole, less the mean in the perfect cell. For that, the levels of the half of the atoms that lie furthest from the defect are aligned with the perfect cell's. The O is the hydroxyl's, or at a vacancy the one within 4 Å whose level the vacancy changes most, up or down. It's compared with the O at the same site of the perfect film. A film's spectrum would be the mean over all its O. In, Ga and Zn count as bonded to O within 2.65, 2.35 and 2.5 Å, and to H within 2.45, 2.2 and 2.25, and H to O within 1.3. At three sites in r²SCAN with a whole hole, a 3×3×3 mesh in place of the four k-points changed the cross-section by 1% on average, and moved the edge and peaks by at most 0.1 eV, though a faint peak can come or go. No larger cell was tried, and no second code has repeated a spectrum. Six measured peaks of crystalline β-Ga₂O₃, In₂O₃ and Mg(OH)₂ were compared with our nearest ones. On the scale that we had fixed beforehand, from the highest peaks of ZnO and MgO, r²SCAN's with a whole hole were 1.0 eV off on average, or 30% of the peaks' spacing, which misses our bar of 15%. That matched different peaks of MgO, so after seeing the spectra we set the scale here on ZnO alone. On it the miss is 0.5 eV (15%) with a whole hole in either functional, which is no fresh test. Half a hole does as well on the oxides, but gives no separate first peak in the hydroxide. The heights weren't checked, and we found no measured spectrum of a film like these or of a defect."], "members": [{"r²SCAN, whole hole": 538.27, "r²SCAN, half a hole": 538.25, "LAK, whole hole": 538.26}, {"note": "Its form is shallow in r²SCAN, and may ionise in a larger cell. Its form relaxes to another structure in HSE06."}, {"member": "cell 2, site 152, O 112 (In3)", "note": "Its form is shallow in r²SCAN, and may ionise in a larger cell.", "r²SCAN, whole hole": 538.23, "r²SCAN, half a hole": 538.22, "LAK, whole hole": 538.21}, {"member": "cell 2, site 161, O 73 (In3)", "note": "Its form is shallow in r²SCAN, and may ionise in a larger cell.", "r²SCAN, whole hole": 538.26, "r²SCAN, half a hole": 538.23, "LAK, whole hole": 538.24}, {"member": "cell 2, site 78, O 167 (In4)", "note": "Its form is shallow in r²SCAN, and may ionise in a larger cell.", "r²SCAN, whole hole": 537.73, "r²SCAN, half a hole": 537.67, "LAK, whole hole": 537.72}, {"member": "cell 3, site 100, O 81 (In3)", "note": "Its form is shallow in r²SCAN, and may ionise in a larger cell.", "r²SCAN, whole hole": 538.09, "r²SCAN, half a hole": 537.96, "LAK, whole hole": 538.08}, {"member": "cell 3, site 165, O 98 (In3)", "note": "Its form is shallow in r²SCAN, and may ionise in a larger cell. Its form leaves a lasting rearrangement of the film. Its form relaxes to another structure in HSE06.", "r²SCAN, whole hole": 538.22, "r²SCAN, half a hole": 538.24, "LAK, whole hole": 538.21}, {"member": "cell 3, site 75, O 108 (In4)", "note": "Its form is shallow in r²SCAN, and may ionise in a larger cell. Its form leaves a lasting rearrangement of the film.", "r²SCAN, whole hole": 538.17, "r²SCAN, half a hole": 538.14, "LAK, whole hole": 538.17}, {"member": "cell 4, site 104, O 168 (In4)", "note": "Its form is shallow in r²SCAN, and may ionise in a larger cell.", "r²SCAN, whole hole": 537.94, "r²SCAN, half a hole": 537.94, "LAK, whole hole": 537.96}, {"member": "cell 5, site 125, O 155 (In4)", "note": "Its form is shallow in r²SCAN, and may ionise in a larger cell.", "r²SCAN, whole hole": 538.19}, {"note": "Its form relaxes to another structure in HSE06."}, {"member": "cell 6, site 162, O 100 (In3)", "note": "Its form is shallow in r²SCAN, and may ionise in a larger cell. Its form relaxes to another structure in HSE06.", "r²SCAN, whole hole": 538.45, "r²SCAN, half a hole": 538.46, "LAK, whole hole": 538.44}, {"note": "Its form is shallow in r²SCAN, and may ionise in a larger cell. Its form relaxes to another structure in HSE06.", "r²SCAN, whole hole": 537.98, "r²SCAN, half a hole": 537.98}, {"note": "Its form is shallow in r²SCAN, and may ionise in a larger cell.", "r²SCAN, whole hole": 538.3, "r²SCAN, half a hole": 538.38}, {"member": "cell 7, site 157, O 96 (In4)", "note": "Its form is shallow in r²SCAN, and may ionise in a larger cell. Its form leaves a lasting rearrangement of the film.", "r²SCAN, whole hole": 537.96, "r²SCAN, half a hole": 538.0}, {"member": "cell 7, site 78, O 96 (In4)", "note": "Its form is shallow in r²SCAN, and may ionise in a larger cell. Its form leaves a lasting rearrangement of the film.", "r²SCAN, whole hole": 537.87, "r²SCAN, half a hole": 537.79, "LAK, whole hole": 537.85}, {"member": "cell 7, site 91, O 103 (In4)", "note": "Its form is shallow in r²SCAN, and may ionise in a larger cell.", "r²SCAN, half a hole": 538.18, "LAK, whole hole": 538.18}]}, {"quantity": "the change from the perfect film in the edge of the most changed O within 4 Å at charge 0, in eV", "methods_and_checks": ["Plane-wave PAW DFT in VASP 6.6.1, with the potentials In_d, Ga_d_GW, Zn, O and H, at 450 eV, in a periodic amorphous cell of about 72 metal atoms, made self-consistent at the one k-point (¼, ¼, ¼). Each run begins with a rough one in PBEsol, which in a charged cell gives a BRMIX warning, as it starts from neutral atoms. Every run is a single point at a structure that r²SCAN relaxed in our DFT code, in a cell that a learned potential had quenched. A defect's structure is a minimum from a search about one site. It needn't be the lowest there, nor its charge the stable one. The cell has one defect for about 100 O, and a uniform background cancels any charge. Its O are matched to the perfect film's by the least movement, which also names any vacant site, and a distance from the defect is from the nearest of that site and its H. The O K edge is the absorption of X-rays by one O's 1s electron, in the dipole approximation, as the mean of three polarisations. The cell is made self-consistent, without spin, with a whole 1s electron or half of one taken from that O and from the cell, in the meta-GGA r²SCAN or LAK. With that density held, the empty levels are found at four special k-points. A line's energy is its level, plus the cost in total energy of the whole hole in the same functional, plus one constant for each method, which puts crystalline ZnO's highest peak at 537.6 eV, the median of seven published spectra, which span 1.1 eV. Lines are Gaussians, 1 eV wide at half height, and there are no vibrations or excitations of a second electron. Everything is for 528 to 548 eV. The edge is where the cross-section first reaches 0.25 Mb, the mean energy is weighted by it, and a peak is a maximum that stands out by 3% of the highest. An initial-state shift is the depth of r²SCAN's 1s level with no hole, less the mean in the perfect cell. For that, the levels of the half of the atoms that lie furthest from the defect are aligned with the perfect cell's. The O is the hydroxyl's, or at a vacancy the one within 4 Å whose level the vacancy changes most, up or down. It's compared with the O at the same site of the perfect film. A film's spectrum would be the mean over all its O. In, Ga and Zn count as bonded to O within 2.65, 2.35 and 2.5 Å, and to H within 2.45, 2.2 and 2.25, and H to O within 1.3. At three sites in r²SCAN with a whole hole, a 3×3×3 mesh in place of the four k-points changed the cross-section by 1% on average, and moved the edge and peaks by at most 0.1 eV, though a faint peak can come or go. No larger cell was tried, and no second code has repeated a spectrum. Six measured peaks of crystalline β-Ga₂O₃, In₂O₃ and Mg(OH)₂ were compared with our nearest ones. On the scale that we had fixed beforehand, from the highest peaks of ZnO and MgO, r²SCAN's with a whole hole were 1.0 eV off on average, or 30% of the peaks' spacing, which misses our bar of 15%. That matched different peaks of MgO, so after seeing the spectra we set the scale here on ZnO alone. On it the miss is 0.5 eV (15%) with a whole hole in either functional, which is no fresh test. Half a hole does as well on the oxides, but gives no separate first peak in the hydroxide. The heights weren't checked, and we found no measured spectrum of a film like these or of a defect."], "members": [{"r²SCAN, whole hole": -0.65, "r²SCAN, half a hole": -0.74, "LAK, whole hole": -0.7}, {"note": "Its form is shallow in r²SCAN, and may ionise in a larger cell. Its form relaxes to another structure in HSE06."}, {"LAK, whole hole": -0.3}, {"member": "cell 2, site 152, O 112 (In3)", "note": "Its form is shallow in r²SCAN, and may ionise in a larger cell.", "r²SCAN, whole hole": -0.48, "r²SCAN, half a hole": -0.6, "LAK, whole hole": -0.53}, {"member": "cell 2, site 161, O 73 (In3)", "note": "Its form is shallow in r²SCAN, and may ionise in a larger cell."}, {"member": "cell 2, site 78, O 167 (In4)", "note": "Its form is shallow in r²SCAN, and may ionise in a larger cell.", "r²SCAN, whole hole": -0.24, "r²SCAN, half a hole": -0.23}, {"member": "cell 3, site 100, O 81 (In3)", "note": "Its form is shallow in r²SCAN, and may ionise in a larger cell.", "r²SCAN, whole hole": -0.8, "r²SCAN, half a hole": -0.89, "LAK, whole hole": -0.83}, {"member": "cell 3, site 165, O 98 (In3)", "note": "Its form is shallow in r²SCAN, and may ionise in a larger cell. Its form leaves a lasting rearrangement of the film. Its form relaxes to another structure in HSE06.", "r²SCAN, whole hole": 0.11, "r²SCAN, half a hole": 0.14, "LAK, whole hole": 0.11}, {"member": "cell 3, site 75, O 108 (In4)", "note": "Its form is shallow in r²SCAN, and may ionise in a larger cell. Its form leaves a lasting rearrangement of the film.", "r²SCAN, whole hole": 0.23, "r²SCAN, half a hole": 0.2}, {"member": "cell 4, site 104, O 168 (In4)", "note": "Its form is shallow in r²SCAN, and may ionise in a larger cell.", "r²SCAN, whole hole": -0.16, "r²SCAN, half a hole": -0.26, "LAK, whole hole": -0.16}, {"r²SCAN, whole hole": -0.21, "LAK, whole hole": -0.23}, {"member": "cell 5, site 125, O 155 (In4)", "note": "Its form is shallow in r²SCAN, and may ionise in a larger cell.", "r²SCAN, whole hole": -0.7, "r²SCAN, half a hole": -0.98, "LAK, whole hole": -0.76}, {"note": "Its form relaxes to another structure in HSE06.", "r²SCAN, whole hole": -0.38, "r²SCAN, half a hole": -0.52}, {"member": "cell 6, site 162, O 100 (In3)", "note": "Its form is shallow in r²SCAN, and may ionise in a larger cell. Its form relaxes to another structure in HSE06.", "r²SCAN, whole hole": -0.47, "r²SCAN, half a hole": -0.6, "LAK, whole hole": -0.5}, {"note": "Its form is shallow in r²SCAN, and may ionise in a larger cell. Its form relaxes to another structure in HSE06.", "r²SCAN, whole hole": -0.65, "r²SCAN, half a hole": -0.96, "LAK, whole hole": -0.67}, {"r²SCAN, half a hole": -0.17}, {"note": "Its form is shallow in r²SCAN, and may ionise in a larger cell.", "r²SCAN, whole hole": -0.08, "r²SCAN, half a hole": -0.21, "LAK, whole hole": -0.1}, {"member": "cell 7, site 157, O 96 (In4)", "note": "Its form is shallow in r²SCAN, and may ionise in a larger cell. Its form leaves a lasting rearrangement of the film.", "r²SCAN, whole hole": 0.35, "LAK, whole hole": 0.35}, {"member": "cell 7, site 78, O 96 (In4)", "note": "Its form is shallow in r²SCAN, and may ionise in a larger cell. Its form leaves a lasting rearrangement of the film.", "r²SCAN, whole hole": -0.51, "r²SCAN, half a hole": -0.67, "LAK, whole hole": -0.51}, {"member": "cell 7, site 91, O 103 (In4)", "note": "Its form is shallow in r²SCAN, and may ionise in a larger cell.", "r²SCAN, half a hole": -0.51}]}, {"quantity": "the change from the perfect film in the mean energy of the most changed O within 4 Å at charge 0, in eV", "methods_and_checks": ["Plane-wave PAW DFT in VASP 6.6.1, with the potentials In_d, Ga_d_GW, Zn, O and H, at 450 eV, in a periodic amorphous cell of about 72 metal atoms, made self-consistent at the one k-point (¼, ¼, ¼). Each run begins with a rough one in PBEsol, which in a charged cell gives a BRMIX warning, as it starts from neutral atoms. Every run is a single point at a structure that r²SCAN relaxed in our DFT code, in a cell that a learned potential had quenched. A defect's structure is a minimum from a search about one site. It needn't be the lowest there, nor its charge the stable one. The cell has one defect for about 100 O, and a uniform background cancels any charge. Its O are matched to the perfect film's by the least movement, which also names any vacant site, and a distance from the defect is from the nearest of that site and its H. The O K edge is the absorption of X-rays by one O's 1s electron, in the dipole approximation, as the mean of three polarisations. The cell is made self-consistent, without spin, with a whole 1s electron or half of one taken from that O and from the cell, in the meta-GGA r²SCAN or LAK. With that density held, the empty levels are found at four special k-points. A line's energy is its level, plus the cost in total energy of the whole hole in the same functional, plus one constant for each method, which puts crystalline ZnO's highest peak at 537.6 eV, the median of seven published spectra, which span 1.1 eV. Lines are Gaussians, 1 eV wide at half height, and there are no vibrations or excitations of a second electron. Everything is for 528 to 548 eV. The edge is where the cross-section first reaches 0.25 Mb, the mean energy is weighted by it, and a peak is a maximum that stands out by 3% of the highest. An initial-state shift is the depth of r²SCAN's 1s level with no hole, less the mean in the perfect cell. For that, the levels of the half of the atoms that lie furthest from the defect are aligned with the perfect cell's. The O is the hydroxyl's, or at a vacancy the one within 4 Å whose level the vacancy changes most, up or down. It's compared with the O at the same site of the perfect film. A film's spectrum would be the mean over all its O. In, Ga and Zn count as bonded to O within 2.65, 2.35 and 2.5 Å, and to H within 2.45, 2.2 and 2.25, and H to O within 1.3. At three sites in r²SCAN with a whole hole, a 3×3×3 mesh in place of the four k-points changed the cross-section by 1% on average, and moved the edge and peaks by at most 0.1 eV, though a faint peak can come or go. No larger cell was tried, and no second code has repeated a spectrum. Six measured peaks of crystalline β-Ga₂O₃, In₂O₃ and Mg(OH)₂ were compared with our nearest ones. On the scale that we had fixed beforehand, from the highest peaks of ZnO and MgO, r²SCAN's with a whole hole were 1.0 eV off on average, or 30% of the peaks' spacing, which misses our bar of 15%. That matched different peaks of MgO, so after seeing the spectra we set the scale here on ZnO alone. On it the miss is 0.5 eV (15%) with a whole hole in either functional, which is no fresh test. Half a hole does as well on the oxides, but gives no separate first peak in the hydroxide. The heights weren't checked, and we found no measured spectrum of a film like these or of a defect."], "members": [{"r²SCAN, whole hole": -0.16, "LAK, whole hole": -0.17}, {"note": "Its form is shallow in r²SCAN, and may ionise in a larger cell. Its form relaxes to another structure in HSE06."}, {"r²SCAN, whole hole": -0.16, "r²SCAN, half a hole": -0.27}, {"member": "cell 2, site 152, O 112 (In3)", "note": "Its form is shallow in r²SCAN, and may ionise in a larger cell."}, {"member": "cell 2, site 161, O 73 (In3)", "note": "Its form is shallow in r²SCAN, and may ionise in a larger cell.", "r²SCAN, whole hole": 0.1, "r²SCAN, half a hole": -0.04, "LAK, whole hole": 0.11}, {"member": "cell 2, site 78, O 167 (In4)", "note": "Its form is shallow in r²SCAN, and may ionise in a larger cell.", "r²SCAN, whole hole": 0.01, "r²SCAN, half a hole": -0.08, "LAK, whole hole": 0.02}, {"member": "cell 3, site 100, O 81 (In3)", "note": "Its form is shallow in r²SCAN, and may ionise in a larger cell.", "r²SCAN, whole hole": 0.07, "r²SCAN, half a hole": -0.17, "LAK, whole hole": 0.06}, {"member": "cell 3, site 165, O 98 (In3)", "note": "Its form is shallow in r²SCAN, and may ionise in a larger cell. Its form leaves a lasting rearrangement of the film. Its form relaxes to another structure in HSE06.", "r²SCAN, half a hole": 0.16}, {"member": "cell 3, site 75, O 108 (In4)", "note": "Its form is shallow in r²SCAN, and may ionise in a larger cell. Its form leaves a lasting rearrangement of the film.", "r²SCAN, whole hole": 0.04, "r²SCAN, half a hole": -0.06, "LAK, whole hole": 0.07}, {"member": "cell 4, site 104, O 168 (In4)", "note": "Its form is shallow in r²SCAN, and may ionise in a larger cell.", "r²SCAN, half a hole": -0.36, "LAK, whole hole": -0.24}, {"r²SCAN, whole hole": 0.45, "r²SCAN, half a hole": 0.46, "LAK, whole hole": 0.48}, {"r²SCAN, whole hole": 0.19, "r²SCAN, half a hole": 0.08}, {"member": "cell 5, site 125, O 155 (In4)", "note": "Its form is shallow in r²SCAN, and may ionise in a larger cell.", "r²SCAN, whole hole": -0.16, "r²SCAN, half a hole": -0.35, "LAK, whole hole": -0.16}, {"note": "Its form relaxes to another structure in HSE06.", "r²SCAN, whole hole": 0.14, "r²SCAN, half a hole": 0.02, "LAK, whole hole": 0.11}, {"member": "cell 6, site 162, O 100 (In3)", "note": "Its form is shallow in r²SCAN, and may ionise in a larger cell. Its form relaxes to another structure in HSE06.", "r²SCAN, whole hole": -0.1, "r²SCAN, half a hole": -0.23, "LAK, whole hole": -0.08}, {"note": "Its form is shallow in r²SCAN, and may ionise in a larger cell. Its form relaxes to another structure in HSE06.", "r²SCAN, whole hole": -0.3, "r²SCAN, half a hole": -0.51}, {"r²SCAN, whole hole": 0.17, "r²SCAN, half a hole": 0.05, "LAK, whole hole": 0.17}, {"note": "Its form is shallow in r²SCAN, and may ionise in a larger cell.", "r²SCAN, whole hole": -0.07, "r²SCAN, half a hole": -0.2, "LAK, whole hole": -0.06}, {"member": "cell 7, site 157, O 96 (In4)", "note": "Its form is shallow in r²SCAN, and may ionise in a larger cell. Its form leaves a lasting rearrangement of the film.", "r²SCAN, whole hole": -0.08, "LAK, whole hole": -0.04}, {"member": "cell 7, site 78, O 96 (In4)", "note": "Its form is shallow in r²SCAN, and may ionise in a larger cell. Its form leaves a lasting rearrangement of the film.", "r²SCAN, whole hole": -0.38, "r²SCAN, half a hole": -0.63, "LAK, whole hole": -0.41}, {"member": "cell 7, site 91, O 103 (In4)", "note": "Its form is shallow in r²SCAN, and may ionise in a larger cell.", "r²SCAN, whole hole": 0.03, "r²SCAN, half a hole": -0.12, "LAK, whole hole": 0.03}]}, {"quantity": "the edge of the most changed O within 4 Å at charge +2, in eV", "methods_and_checks": ["Plane-wave PAW DFT in VASP 6.6.1, with the potentials In_d, Ga_d_GW, Zn, O and H, at 450 eV, in a periodic amorphous cell of about 72 metal atoms, made self-consistent at the one k-point (¼, ¼, ¼). Each run begins with a rough one in PBEsol, which in a charged cell gives a BRMIX warning, as it starts from neutral atoms. Every run is a single point at a structure that r²SCAN relaxed in our DFT code, in a cell that a learned potential had quenched. A defect's structure is a minimum from a search about one site. It needn't be the lowest there, nor its charge the stable one. The cell has one defect for about 100 O, and a uniform background cancels any charge. Its O are matched to the perfect film's by the least movement, which also names any vacant site, and a distance from the defect is from the nearest of that site and its H. The O K edge is the absorption of X-rays by one O's 1s electron, in the dipole approximation, as the mean of three polarisations. The cell is made self-consistent, without spin, with a whole 1s electron or half of one taken from that O and from the cell, in the meta-GGA r²SCAN or LAK. With that density held, the empty levels are found at four special k-points. A line's energy is its level, plus the cost in total energy of the whole hole in the same functional, plus one constant for each method, which puts crystalline ZnO's highest peak at 537.6 eV, the median of seven published spectra, which span 1.1 eV. Lines are Gaussians, 1 eV wide at half height, and there are no vibrations or excitations of a second electron. Everything is for 528 to 548 eV. The edge is where the cross-section first reaches 0.25 Mb, the mean energy is weighted by it, and a peak is a maximum that stands out by 3% of the highest. An initial-state shift is the depth of r²SCAN's 1s level with no hole, less the mean in the perfect cell. For that, the levels of the half of the atoms that lie furthest from the defect are aligned with the perfect cell's. The O is the hydroxyl's, or at a vacancy the one within 4 Å whose level the vacancy changes most, up or down. It's compared with the O at the same site of the perfect film. A film's spectrum would be the mean over all its O. The initial-state shifts aren't corrected for the charged defect's periodic images or background. In, Ga and Zn count as bonded to O within 2.65, 2.35 and 2.5 Å, and to H within 2.45, 2.2 and 2.25, and H to O within 1.3. At three sites in r²SCAN with a whole hole, a 3×3×3 mesh in place of the four k-points changed the cross-section by 1% on average, and moved the edge and peaks by at most 0.1 eV, though a faint peak can come or go. No larger cell was tried, and no second code has repeated a spectrum. Six measured peaks of crystalline β-Ga₂O₃, In₂O₃ and Mg(OH)₂ were compared with our nearest ones. On the scale that we had fixed beforehand, from the highest peaks of ZnO and MgO, r²SCAN's with a whole hole were 1.0 eV off on average, or 30% of the peaks' spacing, which misses our bar of 15%. That matched different peaks of MgO, so after seeing the spectra we set the scale here on ZnO alone. On it the miss is 0.5 eV (15%) with a whole hole in either functional, which is no fresh test. Half a hole does as well on the oxides, but gives no separate first peak in the hydroxide. The heights weren't checked, and we found no measured spectrum of a film like these or of a defect."], "members": [{"note": "Its form leaves a lasting rearrangement of the film."}, {"r²SCAN, whole hole": 531.45, "r²SCAN, half a hole": 531.4, "LAK, whole hole": 531.32}, {"member": "cell 1, site 163, O 100 (In3)", "note": "Its form leaves a lasting rearrangement of the film.", "r²SCAN, whole hole": 531.27, "r²SCAN, half a hole": 531.2, "LAK, whole hole": 531.19}, {"member": "cell 1, site 90, O 73 (In4)", "note": "Its form leaves a lasting rearrangement of the film.", "r²SCAN, half a hole": 531.11, "LAK, whole hole": 531.27}, {"note": "Its form leaves a lasting rearrangement of the film.", "r²SCAN, half a hole": 530.6, "LAK, whole hole": 530.81}, {"member": "cell 2, site 152, O 112 (In3)", "r²SCAN, whole hole": 531.18, "r²SCAN, half a hole": 530.97, "LAK, whole hole": 531.1}, {"member": "cell 2, site 161, O 73 (In3)", "r²SCAN, whole hole": 531.24, "r²SCAN, half a hole": 531.09, "LAK, whole hole": 531.18}, {"member": "cell 2, site 78, O 167 (In4)", "LAK, whole hole": 530.89}, {"member": "cell 3, site 100, O 122 (In3)", "r²SCAN, whole hole": 530.95, "r²SCAN, half a hole": 530.78, "LAK, whole hole": 530.82}, {"member": "cell 3, site 153, O 105 (In3)", "r²SCAN, whole hole": 531.23, "r²SCAN, half a hole": 531.1, "LAK, whole hole": 531.16}, {"member": "cell 3, site 165, O 98 (In3)", "note": "Its form leaves a lasting rearrangement of the film.", "LAK, whole hole": 530.97}, {"member": "cell 3, site 75, O 163 (In4)", "note": "Its form leaves a lasting rearrangement of the film.", "r²SCAN, whole hole": 531.72, "r²SCAN, half a hole": 531.55, "LAK, whole hole": 531.67}, {"member": "cell 4, site 104, O 176 (In4)", "r²SCAN, whole hole": 531.65, "r²SCAN, half a hole": 531.43, "LAK, whole hole": 531.58}, {"note": "Its form leaves a lasting rearrangement of the film. Its form relaxes to another structure in HSE06."}, {"member": "cell 4, site 143, O 85 (In3)", "r²SCAN, half a hole": 530.34, "LAK, whole hole": 530.49}, {"note": "Its form lies over another that a wider search found at its site.", "r²SCAN, whole hole": 532.05, "r²SCAN, half a hole": 531.99, "LAK, whole hole": 532.0}, {"member": "cell 5, site 125, O 155 (In4)", "note": "Its form lies over another that a wider search found at its site.", "r²SCAN, whole hole": 530.67, "r²SCAN, half a hole": 530.4, "LAK, whole hole": 530.54}, {"member": "cell 5, site 125, from a later search, O 143 (In3)", "r²SCAN, whole hole": 531.42, "r²SCAN, half a hole": 531.3, "LAK, whole hole": 531.39}, {"member": "cell 5, site 128, O 154 (In4)", "r²SCAN, whole hole": 531.48, "LAK, whole hole": 531.5}, {"member": "cell 5, site 153, O 178 (In3)", "r²SCAN, whole hole": 531.26, "r²SCAN, half a hole": 531.13, "LAK, whole hole": 531.17}, {"member": "cell 5, site 174, O 131 (In5)", "r²SCAN, whole hole": 531.63, "r²SCAN, half a hole": 531.44, "LAK, whole hole": 531.6}, {"r²SCAN, half a hole": 530.46, "LAK, whole hole": 530.58}, {"member": "cell 6, site 162, O 162 (In3)", "r²SCAN, whole hole": 531.1, "r²SCAN, half a hole": 530.96, "LAK, whole hole": 531.04}, {"member": "cell 6, site 176, O 101 (In4)", "r²SCAN, whole hole": 531.51, "LAK, whole hole": 531.39}, {"note": "Its form leaves a lasting rearrangement of the film."}, {"member": "cell 7, site 129, O 77 (In3)", "note": "Its form leaves a lasting rearrangement of the film.", "r²SCAN, whole hole": 531.5, "r²SCAN, half a hole": 531.44}, {"member": "cell 7, site 157, O 81 (In3)", "note": "Its form leaves a lasting rearrangement of the film.", "r²SCAN, whole hole": 531.57, "LAK, whole hole": 531.45}, {"r²SCAN, whole hole": 530.8, "LAK, whole hole": 530.68}, {"r²SCAN, whole hole": 531.15, "r²SCAN, half a hole": 531.05, "LAK, whole hole": 531.13}]}, {"quantity": "the mean energy of the most changed O within 4 Å at charge +2, in eV", "methods_and_checks": ["Plane-wave PAW DFT in VASP 6.6.1, with the potentials In_d, Ga_d_GW, Zn, O and H, at 450 eV, in a periodic amorphous cell of about 72 metal atoms, made self-consistent at the one k-point (¼, ¼, ¼). Each run begins with a rough one in PBEsol, which in a charged cell gives a BRMIX warning, as it starts from neutral atoms. Every run is a single point at a structure that r²SCAN relaxed in our DFT code, in a cell that a learned potential had quenched. A defect's structure is a minimum from a search about one site. It needn't be the lowest there, nor its charge the stable one. The cell has one defect for about 100 O, and a uniform background cancels any charge. Its O are matched to the perfect film's by the least movement, which also names any vacant site, and a distance from the defect is from the nearest of that site and its H. The O K edge is the absorption of X-rays by one O's 1s electron, in the dipole approximation, as the mean of three polarisations. The cell is made self-consistent, without spin, with a whole 1s electron or half of one taken from that O and from the cell, in the meta-GGA r²SCAN or LAK. With that density held, the empty levels are found at four special k-points. A line's energy is its level, plus the cost in total energy of the whole hole in the same functional, plus one constant for each method, which puts crystalline ZnO's highest peak at 537.6 eV, the median of seven published spectra, which span 1.1 eV. Lines are Gaussians, 1 eV wide at half height, and there are no vibrations or excitations of a second electron. Everything is for 528 to 548 eV. The edge is where the cross-section first reaches 0.25 Mb, the mean energy is weighted by it, and a peak is a maximum that stands out by 3% of the highest. An initial-state shift is the depth of r²SCAN's 1s level with no hole, less the mean in the perfect cell. For that, the levels of the half of the atoms that lie furthest from the defect are aligned with the perfect cell's. The O is the hydroxyl's, or at a vacancy the one within 4 Å whose level the vacancy changes most, up or down. It's compared with the O at the same site of the perfect film. A film's spectrum would be the mean over all its O. The initial-state shifts aren't corrected for the charged defect's periodic images or background. In, Ga and Zn count as bonded to O within 2.65, 2.35 and 2.5 Å, and to H within 2.45, 2.2 and 2.25, and H to O within 1.3. At three sites in r²SCAN with a whole hole, a 3×3×3 mesh in place of the four k-points changed the cross-section by 1% on average, and moved the edge and peaks by at most 0.1 eV, though a faint peak can come or go. No larger cell was tried, and no second code has repeated a spectrum. Six measured peaks of crystalline β-Ga₂O₃, In₂O₃ and Mg(OH)₂ were compared with our nearest ones. On the scale that we had fixed beforehand, from the highest peaks of ZnO and MgO, r²SCAN's with a whole hole were 1.0 eV off on average, or 30% of the peaks' spacing, which misses our bar of 15%. That matched different peaks of MgO, so after seeing the spectra we set the scale here on ZnO alone. On it the miss is 0.5 eV (15%) with a whole hole in either functional, which is no fresh test. Half a hole does as well on the oxides, but gives no separate first peak in the hydroxide. The heights weren't checked, and we found no measured spectrum of a film like these or of a defect."], "members": [{"note": "Its form leaves a lasting rearrangement of the film."}, {"r²SCAN, half a hole": 538.63, "LAK, whole hole": 538.44}, {"member": "cell 1, site 163, O 100 (In3)", "note": "Its form leaves a lasting rearrangement of the film.", "r²SCAN, whole hole": 538.07, "LAK, whole hole": 537.99}, {"member": "cell 1, site 90, O 73 (In4)", "note": "Its form leaves a lasting rearrangement of the film.", "r²SCAN, whole hole": 537.78, "r²SCAN, half a hole": 537.69, "LAK, whole hole": 537.77}, {"note": "Its form leaves a lasting rearrangement of the film.", "r²SCAN, whole hole": 538.14, "r²SCAN, half a hole": 538.19, "LAK, whole hole": 538.14}, {"member": "cell 2, site 152, O 112 (In3)", "r²SCAN, half a hole": 538.18, "LAK, whole hole": 538.17}, {"member": "cell 2, site 161, O 73 (In3)", "r²SCAN, whole hole": 538.25, "r²SCAN, half a hole": 538.24, "LAK, whole hole": 538.21}, {"member": "cell 2, site 78, O 167 (In4)", "r²SCAN, whole hole": 537.86, "r²SCAN, half a hole": 537.85, "LAK, whole hole": 537.84}, {"member": "cell 3, site 100, O 122 (In3)", "r²SCAN, whole hole": 538.24, "r²SCAN, half a hole": 538.35, "LAK, whole hole": 538.19}, {"member": "cell 3, site 153, O 105 (In3)", "r²SCAN, whole hole": 538.35, "LAK, whole hole": 538.31}, {"member": "cell 3, site 165, O 98 (In3)", "note": "Its form leaves a lasting rearrangement of the film.", "r²SCAN, half a hole": 538.22}, {"member": "cell 3, site 75, O 163 (In4)", "note": "Its form leaves a lasting rearrangement of the film.", "r²SCAN, whole hole": 538.06, "r²SCAN, half a hole": 538.14, "LAK, whole hole": 538.06}, {"member": "cell 4, site 104, O 176 (In4)", "r²SCAN, whole hole": 538.25, "LAK, whole hole": 538.26}, {"note": "Its form leaves a lasting rearrangement of the film. Its form relaxes to another structure in HSE06."}, {"member": "cell 4, site 143, O 85 (In3)", "r²SCAN, half a hole": 538.08, "LAK, whole hole": 538.06}, {"note": "Its form lies over another that a wider search found at its site.", "r²SCAN, whole hole": 537.9, "r²SCAN, half a hole": 538.12, "LAK, whole hole": 537.88}, {"member": "cell 5, site 125, O 155 (In4)", "note": "Its form lies over another that a wider search found at its site.", "r²SCAN, whole hole": 538.03, "LAK, whole hole": 537.99}, {"member": "cell 5, site 125, from a later search, O 143 (In3)", "r²SCAN, whole hole": 537.86, "r²SCAN, half a hole": 537.93, "LAK, whole hole": 537.82}, {"member": "cell 5, site 128, O 154 (In4)", "r²SCAN, whole hole": 537.79, "r²SCAN, half a hole": 537.8, "LAK, whole hole": 537.75}, {"member": "cell 5, site 153, O 178 (In3)", "r²SCAN, whole hole": 538.72, "r²SCAN, half a hole": 538.78, "LAK, whole hole": 538.66}, {"member": "cell 5, site 174, O 131 (In5)", "r²SCAN, whole hole": 537.99, "r²SCAN, half a hole": 538.14, "LAK, whole hole": 538.0}, {"r²SCAN, whole hole": 537.93, "r²SCAN, half a hole": 537.98, "LAK, whole hole": 537.87}, {"member": "cell 6, site 162, O 162 (In3)", "r²SCAN, whole hole": 538.22, "r²SCAN, half a hole": 538.37, "LAK, whole hole": 538.14}, {"member": "cell 6, site 176, O 101 (In4)", "r²SCAN, whole hole": 538.42, "r²SCAN, half a hole": 538.53}, {"note": "Its form leaves a lasting rearrangement of the film."}, {"member": "cell 7, site 129, O 77 (In3)", "note": "Its form leaves a lasting rearrangement of the film.", "r²SCAN, whole hole": 537.92, "r²SCAN, half a hole": 537.96, "LAK, whole hole": 537.83}, {"member": "cell 7, site 157, O 81 (In3)", "note": "Its form leaves a lasting rearrangement of the film.", "r²SCAN, half a hole": 538.45, "LAK, whole hole": 538.3}, {"r²SCAN, whole hole": 538.45, "r²SCAN, half a hole": 538.44}, {"r²SCAN, whole hole": 538.34, "LAK, whole hole": 538.3}]}, {"quantity": "the change from the perfect film in the edge of the most changed O within 4 Å at charge +2, in eV", "methods_and_checks": ["Plane-wave PAW DFT in VASP 6.6.1, with the potentials In_d, Ga_d_GW, Zn, O and H, at 450 eV, in a periodic amorphous cell of about 72 metal atoms, made self-consistent at the one k-point (¼, ¼, ¼). Each run begins with a rough one in PBEsol, which in a charged cell gives a BRMIX warning, as it starts from neutral atoms. Every run is a single point at a structure that r²SCAN relaxed in our DFT code, in a cell that a learned potential had quenched. A defect's structure is a minimum from a search about one site. It needn't be the lowest there, nor its charge the stable one. The cell has one defect for about 100 O, and a uniform background cancels any charge. Its O are matched to the perfect film's by the least movement, which also names any vacant site, and a distance from the defect is from the nearest of that site and its H. The O K edge is the absorption of X-rays by one O's 1s electron, in the dipole approximation, as the mean of three polarisations. The cell is made self-consistent, without spin, with a whole 1s electron or half of one taken from that O and from the cell, in the meta-GGA r²SCAN or LAK. With that density held, the empty levels are found at four special k-points. A line's energy is its level, plus the cost in total energy of the whole hole in the same functional, plus one constant for each method, which puts crystalline ZnO's highest peak at 537.6 eV, the median of seven published spectra, which span 1.1 eV. Lines are Gaussians, 1 eV wide at half height, and there are no vibrations or excitations of a second electron. Everything is for 528 to 548 eV. The edge is where the cross-section first reaches 0.25 Mb, the mean energy is weighted by it, and a peak is a maximum that stands out by 3% of the highest. An initial-state shift is the depth of r²SCAN's 1s level with no hole, less the mean in the perfect cell. For that, the levels of the half of the atoms that lie furthest from the defect are aligned with the perfect cell's. The O is the hydroxyl's, or at a vacancy the one within 4 Å whose level the vacancy changes most, up or down. It's compared with the O at the same site of the perfect film. A film's spectrum would be the mean over all its O. The initial-state shifts aren't corrected for the charged defect's periodic images or background. In, Ga and Zn count as bonded to O within 2.65, 2.35 and 2.5 Å, and to H within 2.45, 2.2 and 2.25, and H to O within 1.3. At three sites in r²SCAN with a whole hole, a 3×3×3 mesh in place of the four k-points changed the cross-section by 1% on average, and moved the edge and peaks by at most 0.1 eV, though a faint peak can come or go. No larger cell was tried, and no second code has repeated a spectrum. Six measured peaks of crystalline β-Ga₂O₃, In₂O₃ and Mg(OH)₂ were compared with our nearest ones. On the scale that we had fixed beforehand, from the highest peaks of ZnO and MgO, r²SCAN's with a whole hole were 1.0 eV off on average, or 30% of the peaks' spacing, which misses our bar of 15%. That matched different peaks of MgO, so after seeing the spectra we set the scale here on ZnO alone. On it the miss is 0.5 eV (15%) with a whole hole in either functional, which is no fresh test. Half a hole does as well on the oxides, but gives no separate first peak in the hydroxide. The heights weren't checked, and we found no measured spectrum of a film like these or of a defect."], "members": [{"note": "Its form leaves a lasting rearrangement of the film."}, {"r²SCAN, whole hole": -0.07, "r²SCAN, half a hole": -0.07, "LAK, whole hole": -0.16}, {"member": "cell 1, site 163, O 100 (In3)", "note": "Its form leaves a lasting rearrangement of the film.", "r²SCAN, whole hole": 0.02, "r²SCAN, half a hole": 0.1, "LAK, whole hole": -0.03}, {"member": "cell 1, site 90, O 73 (In4)", "note": "Its form leaves a lasting rearrangement of the film.", "r²SCAN, whole hole": -0.03, "r²SCAN, half a hole": -0.05, "LAK, whole hole": -0.04}, {"note": "Its form leaves a lasting rearrangement of the film.", "r²SCAN, half a hole": -0.71}, {"member": "cell 2, site 152, O 112 (In3)", "r²SCAN, half a hole": -0.36}, {"member": "cell 2, site 161, O 73 (In3)", "r²SCAN, whole hole": -0.09, "LAK, whole hole": -0.11}, {"member": "cell 2, site 78, O 167 (In4)", "r²SCAN, half a hole": 0.06, "LAK, whole hole": 0.12}, {"member": "cell 3, site 100, O 122 (In3)", "r²SCAN, whole hole": -0.23, "r²SCAN, half a hole": -0.35}, {"member": "cell 3, site 153, O 105 (In3)", "r²SCAN, half a hole": -0.41, "LAK, whole hole": -0.4}, {"member": "cell 3, site 165, O 98 (In3)", "note": "Its form leaves a lasting rearrangement of the film.", "r²SCAN, whole hole": 0.04, "LAK, whole hole": -0.03}, {"member": "cell 3, site 75, O 163 (In4)", "note": "Its form leaves a lasting rearrangement of the film.", "r²SCAN, whole hole": 0.05, "r²SCAN, half a hole": 0.03, "LAK, whole hole": 0.03}, {"member": "cell 4, site 104, O 176 (In4)", "r²SCAN, whole hole": 0.14, "r²SCAN, half a hole": 0.12, "LAK, whole hole": 0.11}, {"note": "Its form leaves a lasting rearrangement of the film. Its form relaxes to another structure in HSE06."}, {"member": "cell 4, site 143, O 85 (In3)", "r²SCAN, whole hole": -0.45, "r²SCAN, half a hole": -0.51}, {"note": "Its form lies over another that a wider search found at its site.", "r²SCAN, half a hole": -0.19, "LAK, whole hole": -0.2}, {"member": "cell 5, site 125, O 155 (In4)", "note": "Its form lies over another that a wider search found at its site.", "r²SCAN, whole hole": -0.75, "r²SCAN, half a hole": -0.86, "LAK, whole hole": -0.85}, {"member": "cell 5, site 125, from a later search, O 143 (In3)", "r²SCAN, whole hole": -0.11, "r²SCAN, half a hole": -0.11}, {"member": "cell 5, site 128, O 154 (In4)", "r²SCAN, whole hole": -0.11, "LAK, whole hole": -0.07}, {"member": "cell 5, site 153, O 178 (In3)", "r²SCAN, half a hole": -0.32, "LAK, whole hole": -0.26}, {"member": "cell 5, site 174, O 131 (In5)", "r²SCAN, whole hole": -0.01, "r²SCAN, half a hole": -0.01, "LAK, whole hole": -0.04}, {"r²SCAN, whole hole": -0.6, "r²SCAN, half a hole": -0.67, "LAK, whole hole": -0.61}, {"member": "cell 6, site 162, O 162 (In3)", "r²SCAN, whole hole": 0.02, "r²SCAN, half a hole": 0.06, "LAK, whole hole": 0.0}, {"member": "cell 6, site 176, O 101 (In4)", "r²SCAN, whole hole": 0.02, "r²SCAN, half a hole": 0.07, "LAK, whole hole": -0.08}, {"note": "Its form leaves a lasting rearrangement of the film.", "r²SCAN, whole hole": -0.6, "LAK, whole hole": -0.7}, {"member": "cell 7, site 129, O 77 (In3)", "note": "Its form leaves a lasting rearrangement of the film.", "r²SCAN, half a hole": 0.27, "LAK, whole hole": 0.19}, {"member": "cell 7, site 157, O 81 (In3)", "note": "Its form leaves a lasting rearrangement of the film.", "r²SCAN, whole hole": 0.24}, {"r²SCAN, whole hole": -0.4, "r²SCAN, half a hole": -0.42, "LAK, whole hole": -0.45}, {"r²SCAN, whole hole": -0.21, "r²SCAN, half a hole": -0.17}]}, {"quantity": "the change from the perfect film in the mean energy of the most changed O within 4 Å at charge +2, in eV", "methods_and_checks": ["Plane-wave PAW DFT in VASP 6.6.1, with the potentials In_d, Ga_d_GW, Zn, O and H, at 450 eV, in a periodic amorphous cell of about 72 metal atoms, made self-consistent at the one k-point (¼, ¼, ¼). Each run begins with a rough one in PBEsol, which in a charged cell gives a BRMIX warning, as it starts from neutral atoms. Every run is a single point at a structure that r²SCAN relaxed in our DFT code, in a cell that a learned potential had quenched. A defect's structure is a minimum from a search about one site. It needn't be the lowest there, nor its charge the stable one. The cell has one defect for about 100 O, and a uniform background cancels any charge. Its O are matched to the perfect film's by the least movement, which also names any vacant site, and a distance from the defect is from the nearest of that site and its H. The O K edge is the absorption of X-rays by one O's 1s electron, in the dipole approximation, as the mean of three polarisations. The cell is made self-consistent, without spin, with a whole 1s electron or half of one taken from that O and from the cell, in the meta-GGA r²SCAN or LAK. With that density held, the empty levels are found at four special k-points. A line's energy is its level, plus the cost in total energy of the whole hole in the same functional, plus one constant for each method, which puts crystalline ZnO's highest peak at 537.6 eV, the median of seven published spectra, which span 1.1 eV. Lines are Gaussians, 1 eV wide at half height, and there are no vibrations or excitations of a second electron. Everything is for 528 to 548 eV. The edge is where the cross-section first reaches 0.25 Mb, the mean energy is weighted by it, and a peak is a maximum that stands out by 3% of the highest. An initial-state shift is the depth of r²SCAN's 1s level with no hole, less the mean in the perfect cell. For that, the levels of the half of the atoms that lie furthest from the defect are aligned with the perfect cell's. The O is the hydroxyl's, or at a vacancy the one within 4 Å whose level the vacancy changes most, up or down. It's compared with the O at the same site of the perfect film. A film's spectrum would be the mean over all its O. The initial-state shifts aren't corrected for the charged defect's periodic images or background. In, Ga and Zn count as bonded to O within 2.65, 2.35 and 2.5 Å, and to H within 2.45, 2.2 and 2.25, and H to O within 1.3. At three sites in r²SCAN with a whole hole, a 3×3×3 mesh in place of the four k-points changed the cross-section by 1% on average, and moved the edge and peaks by at most 0.1 eV, though a faint peak can come or go. No larger cell was tried, and no second code has repeated a spectrum. Six measured peaks of crystalline β-Ga₂O₃, In₂O₃ and Mg(OH)₂ were compared with our nearest ones. On the scale that we had fixed beforehand, from the highest peaks of ZnO and MgO, r²SCAN's with a whole hole were 1.0 eV off on average, or 30% of the peaks' spacing, which misses our bar of 15%. That matched different peaks of MgO, so after seeing the spectra we set the scale here on ZnO alone. On it the miss is 0.5 eV (15%) with a whole hole in either functional, which is no fresh test. Half a hole does as well on the oxides, but gives no separate first peak in the hydroxide. The heights weren't checked, and we found no measured spectrum of a film like these or of a defect."], "members": [{"note": "Its form leaves a lasting rearrangement of the film.", "LAK, whole hole": 0.3}, {"r²SCAN, whole hole": 0.32, "r²SCAN, half a hole": 0.26, "LAK, whole hole": 0.3}, {"member": "cell 1, site 163, O 100 (In3)", "note": "Its form leaves a lasting rearrangement of the film.", "r²SCAN, whole hole": 0.01, "r²SCAN, half a hole": 0.0, "LAK, whole hole": -0.07}, {"member": "cell 1, site 90, O 73 (In4)", "note": "Its form leaves a lasting rearrangement of the film.", "r²SCAN, whole hole": -0.52, "r²SCAN, half a hole": -0.71, "LAK, whole hole": -0.54}, {"note": "Its form leaves a lasting rearrangement of the film.", "r²SCAN, whole hole": -0.01, "r²SCAN, half a hole": -0.11, "LAK, whole hole": -0.03}, {"member": "cell 2, site 152, O 112 (In3)", "r²SCAN, whole hole": -0.4, "r²SCAN, half a hole": -0.59, "LAK, whole hole": -0.41}, {"member": "cell 2, site 161, O 73 (In3)", "r²SCAN, whole hole": 0.09, "r²SCAN, half a hole": -0.03, "LAK, whole hole": 0.07}, {"member": "cell 2, site 78, O 167 (In4)", "r²SCAN, whole hole": 0.14, "r²SCAN, half a hole": 0.1, "LAK, whole hole": 0.14}, {"member": "cell 3, site 100, O 122 (In3)", "r²SCAN, whole hole": -0.05, "r²SCAN, half a hole": -0.11, "LAK, whole hole": -0.07}, {"member": "cell 3, site 153, O 105 (In3)", "r²SCAN, whole hole": -0.19, "LAK, whole hole": -0.21}, {"member": "cell 3, site 165, O 98 (In3)", "note": "Its form leaves a lasting rearrangement of the film.", "r²SCAN, whole hole": 0.1, "r²SCAN, half a hole": 0.14, "LAK, whole hole": 0.08}, {"member": "cell 3, site 75, O 163 (In4)", "note": "Its form leaves a lasting rearrangement of the film.", "r²SCAN, whole hole": -0.2, "r²SCAN, half a hole": -0.26}, {"member": "cell 4, site 104, O 176 (In4)", "r²SCAN, half a hole": -0.39}, {"note": "Its form leaves a lasting rearrangement of the film. Its form relaxes to another structure in HSE06.", "r²SCAN, whole hole": -0.07, "LAK, whole hole": -0.09}, {"member": "cell 4, site 143, O 85 (In3)", "r²SCAN, whole hole": -0.21, "r²SCAN, half a hole": -0.3, "LAK, whole hole": -0.27}, {"note": "Its form lies over another that a wider search found at its site.", "r²SCAN, half a hole": -0.4, "LAK, whole hole": -0.38}, {"member": "cell 5, site 125, O 155 (In4)", "note": "Its form lies over another that a wider search found at its site.", "r²SCAN, whole hole": -0.32, "r²SCAN, half a hole": -0.47}, {"member": "cell 5, site 125, from a later search, O 143 (In3)", "r²SCAN, whole hole": -0.17, "r²SCAN, half a hole": -0.24, "LAK, whole hole": -0.21}, {"member": "cell 5, site 128, O 154 (In4)", "r²SCAN, whole hole": 0.01, "r²SCAN, half a hole": -0.04, "LAK, whole hole": 0.0}, {"member": "cell 5, site 153, O 178 (In3)", "r²SCAN, half a hole": 0.19, "LAK, whole hole": 0.3}, {"member": "cell 5, site 174, O 131 (In5)", "r²SCAN, whole hole": -0.26}, {"r²SCAN, whole hole": 0.06, "r²SCAN, half a hole": -0.01, "LAK, whole hole": 0.01}, {"member": "cell 6, site 162, O 162 (In3)", "r²SCAN, whole hole": -0.2, "r²SCAN, half a hole": -0.16, "LAK, whole hole": -0.2}, {"member": "cell 6, site 176, O 101 (In4)", "r²SCAN, whole hole": 0.19}, {"note": "Its form leaves a lasting rearrangement of the film.", "r²SCAN, whole hole": 0.09, "r²SCAN, half a hole": 0.05, "LAK, whole hole": 0.06}, {"member": "cell 7, site 129, O 77 (In3)", "note": "Its form leaves a lasting rearrangement of the film.", "r²SCAN, whole hole": -0.2, "r²SCAN, half a hole": -0.19, "LAK, whole hole": -0.26}, {"member": "cell 7, site 157, O 81 (In3)", "note": "Its form leaves a lasting rearrangement of the film.", "r²SCAN, whole hole": -0.23, "LAK, whole hole": -0.23}, {"r²SCAN, half a hole": 0.03}, {"LAK, whole hole": 0.27}]}]}